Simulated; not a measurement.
{"material": "amorphous In₇₉Sn₁₃Ga₈ oxide", "nominal_atomic_percent": {"Ga": 3.12, "In": 30.8, "O": 61.01, "Sn": 5.07}, "how_its_cells_were_made": "The learned potential PET-MAD-S 1.6 cooled 6 melts of about 100 atoms (starting temperature 3400 to 3600 K) at 76 to 670 K/ps, with its pressure corrected to DFT's, to 45% of their starting temperature, and then to 300 K in a few ps. VASP, in r²SCAN+rVV10 without spin, then relaxed each glass's atoms and volume at 0 K. Springs kept the hot anions from pairing. So fast a quench leaves more disorder than a real glass has, and the composition may really crystallise or unmix.", "cell": "Number 4 of 6. One cell's values scatter about the glass's.", "atoms_in_the_cell": {"Ga": 3, "In": 31, "O": 61, "Sn": 5}, "structure": {"method": "A learned potential's quench, last relaxed in r²SCAN+rVV10 by our DFT code.", "cubic_cell_side_angstrom": 10.962, "positions_angstrom": {"Ga": [[6.0, 2.38, 5.92], [3.52, 8.35, 4.05], [1.26, 4.94, 6.76]], "In": [[0.55, 6.11, 10.02], [10.37, 0.73, 0.65], [1.32, 10.66, 3.82], [10.8, 3.19, 9.0], [7.85, 10.55, 6.07], [4.79, 2.45, 9.5], [8.59, 1.57, 3.16], [10.41, 1.78, 6.28], [9.69, 7.46, 6.59], [7.92, 1.66, 9.04], [6.3, 7.62, 5.37], [0.93, 6.44, 3.55], [7.5, 4.63, 7.87], [1.08, 3.18, 3.64], [1.12, 8.84, 0.72], [6.07, 5.02, 10.87], [3.63, 8.13, 9.71], [2.75, 2.28, 6.32], [5.46, 10.67, 3.69], [2.17, 8.13, 6.78], [3.39, 5.99, 1.41], [2.46, 3.24, 0.66], [2.19, 0.35, 9.06], [3.58, 0.16, 1.3], [6.1, 7.96, 1.62], [4.29, 5.61, 6.92], [9.91, 3.9, 1.22], [7.07, 10.55, 0.22], [9.04, 7.41, 0.76], [5.06, 10.62, 7.72], [9.33, 4.69, 4.93]], "O": [[4.15, 7.2, 5.51], [3.07, 6.83, 8.2], [7.41, 8.4, 10.79], [0.26, 3.78, 5.72], [8.04, 3.44, 2.17], [8.95, 2.57, 4.96], [8.64, 10.79, 9.78], [3.85, 1.39, 7.95], [7.43, 5.94, 9.55], [4.85, 4.54, 2.34], [1.95, 8.98, 4.92], [5.71, 3.9, 6.98], [0.2, 5.19, 8.25], [10.16, 10.49, 4.09], [0.21, 8.51, 7.58], [9.03, 2.97, 7.83], [6.21, 6.65, 7.3], [2.08, 7.06, 10.95], [9.82, 5.64, 0.18], [8.07, 8.39, 2.33], [6.77, 1.18, 7.11], [0.84, 3.96, 10.66], [3.12, 1.51, 10.61], [10.17, 7.09, 4.59], [5.84, 9.7, 6.03], [3.03, 9.73, 7.95], [4.84, 6.92, 0.2], [9.58, 0.04, 7.17], [2.95, 3.65, 4.62], [7.07, 5.99, 1.48], [3.42, 10.23, 3.26], [10.54, 4.77, 3.22], [8.48, 8.55, 8.01], [5.48, 9.94, 1.37], [10.62, 2.18, 2.27], [6.03, 0.72, 9.7], [4.5, 1.45, 5.19], [6.14, 3.21, 4.26], [1.91, 4.76, 2.11], [6.68, 3.41, 9.59], [9.55, 2.4, 10.54], [5.15, 1.37, 2.28], [8.24, 8.61, 5.32], [1.22, 1.39, 5.02], [2.86, 9.73, 10.79], [2.59, 2.06, 2.39], [5.44, 8.99, 9.02], [8.91, 5.59, 6.74], [7.3, 0.35, 4.23], [10.48, 8.24, 10.3], [10.78, 7.93, 2.17], [7.39, 5.85, 4.46], [2.64, 7.39, 2.74], [4.14, 4.15, 10.62], [5.4, 8.38, 3.57], [8.55, 0.28, 1.53], [1.04, 10.68, 1.7], [2.84, 4.15, 7.32], [1.48, 6.38, 5.7], [1.03, 1.85, 7.84], [0.37, 10.81, 9.88]], "Sn": [[10.02, 9.7, 8.79], [4.28, 2.75, 3.43], [6.93, 7.73, 8.91], [9.46, 8.72, 3.64], [6.76, 4.7, 3.02]]}}, "density": {"method": "The volume that VASP's r²SCAN+rVV10 gave after the learned potential's quench.", "known_error": "It was 4% from the measured density (root mean square) in 45 oxide glasses and dense films.", "g_per_cm3": 6.73}, "thermal_conductivity": {"method": "Calculated by the harmonic theory of Allen and Feldman, in r²SCAN+rVV10 without spin, by our plane-wave PAW DFT code. That relaxed the cell's atoms again at its volume, to 0.003 eV/Å, and found its force constants by perturbation theory, at 500 eV and Γ. They were interpolated to 4×4×4 wavevectors, with the long-ranged forces of the Born charges. A mode's diffusivity sums its couplings to the others by the heat flux, and we gave that sum's delta function a Gaussian's standard deviation of 0.99 meV, which is four spacings of the lower half of the modes. The modes have Bose–Einstein statistics, and the structure is frozen at every temperature. Anharmonicity, the long free paths of sound waves, any electrons' heat and a film's interfaces are left out.", "known_error": "It usually reads low, and it failed its check on films. For about 55 bulk oxide glasses at room temperature, it gave a median 0.8 of the measured value, and 0.65 to 1.1 for eight in ten. About a quarter of those were measured as diffusivities, which we multiplied by our own heat capacities. For 19 oxide and nitride films the median was 0.8 too, but that range was 0.5 to 1.6, and it predicted the changes between one laboratory's films no better than assuming none. In–Zn and In–Ga–Zn oxides read 0.45 to 0.75, and no oxide of Hf or Zr could be checked. Other temperatures are nearly unchecked, and the cold values can be much lower still, as Si₃N₄'s was at 100 K.", "cautions": ["Some of these results are doubtful; see the notes after them."], "at_300_k_w_per_m_k": 0.784, "along_x_y_and_z_at_300_k_w_per_m_k": [0.783, 0.78, 0.788], "by_temperature_w_per_m_k": {"100 K": 0.447, "150 K": 0.584, "200 K": 0.677, "250 K": 0.74, "300 K": 0.784, "400 K": 0.835, "500 K": 0.863, "600 K": 0.879}, "notes_on_the_results": {"cautions": ["In this cell, the Bragg reflections are near or over our limit for a glass, so there may be some crystalline order."]}}, "dielectric_response": {"method": "Perturbation theory in r²SCAN+rVV10 by our DFT code, on a shifted 2×2×2 mesh, with the ions' part from the harmonic modes at Γ. One soft mode can dominate that part in a cell.", "known_error": "These weren't themselves checked against measurements. In 356 oxide cells both constants were a median 2% above those of a method in VASP, whose static constant erred by about 25% against measured oxides. That one was 1.6 to 1.8 times too high for five of nine films with much La or Zr, and only 0.4 to 0.6 of the four highest measured constants, those of Nb₂O₅, SrTa₂O₆, LaLuO₃ and a bismuth borate.", "electronic_dielectric_constant": 4.4, "static_dielectric_constant": 15.9, "mean_born_charges_e": {"Ga": 2.94, "In": 3.29, "O": -2.13, "Sn": 3.88}}, "notes_on_the_results": {"remarks": ["3 of the 6 melts showed Bragg peaks at first, and ended amorphous only when cooled again, faster."]}, "run_times": ["r²SCAN+rVV10 relaxation, perturbation theory with a field and Allen–Feldman sums in our DFT code (100 atoms): 553 s on 16 vCPUs (AMD EPYC)."]}